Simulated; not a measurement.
{"title": "Cl• breaking the Ge–Ge back bond of (*Ge)₂GeCl₂, on Ge(111), with one H on each top Ge atom (after 1 HCl)", "sort": "a radical's attack on a back bond", "process": "chemical etching, by neutral molecules or atoms in a vacuum, with no ions, light or solvent", "equation": "(*Ge)₂GeCl₂ + Cl(g) → (*Ge)GeCl₃ + *Ge•", "notation": "A star marks an atom that is bound to the rest of the solid, a dot a dangling bond, and (g) one molecule or atom in the gas.", "surface": "Ge(111), with one H on each top Ge atom. On the reacting Ge atom, Cl took the place of H. The surface had already been through (*Ge)₃GeCl + HCl(g) → (*Ge)₂GeCl₂ + *GeH. Each earlier step gave the lowest such product that a search found, whatever its barrier.", "molecules": ["Cl, chlorine atom"], "series": [{"series": "A radical breaks one of a surface atom's bonds (the etchant: Cl; the atom's end groups: Cl₂; the atom's bonds to the solid: 2; the atom that the radical attacks: the reacting one; the earlier steps: 1 × HCl; the kind of bond: one to the solid)", "what_changes": "the surface and its site, and where an atom has unlike bonds the one that breaks", "here": "Ge(111), with one H on each top Ge atom; site 1; (*Ge)₂GeCl₂; bond to *Ge (a back bond)"}, {"series": "A radical breaks one of a surface atom's bonds (the etchant: Cl; the surface: Ge(111), with one H on each top Ge atom; the site: 1; the atom's end groups at first: Cl; the atom that the radical attacks: the reacting one; the kind of bond: one to the solid; the earlier steps' gas: HCl)", "what_changes": "the number of earlier steps on that atom", "here": "1, (*Ge)₂GeCl₂, bond to *Ge (a back bond)"}, {"series": "A radical breaks one of a surface atom's bonds (the etchant: X; the surface: Ge(111), with one H on each top Ge atom; the site: 1; the bond: to *Ge (a back bond); the atom's end groups: X₂; the atom's bonds to the solid: 2; the atom that the radical attacks: the reacting one; the earlier steps: 1 × HX)", "what_changes": "the halogen X", "here": "Cl"}], "method": {"slab": "The slab was cut from the bulk crystal, with 3 bilayers and an H-capped back. The lowest bilayer and its H are held. For this record DFT relaxed all but the 27 held atoms of the slab's 74 (Ge₅₄H₁₈Cl₂), in a periodic cell of 12.00 by 12.00 Å at 120° (1.25 nm²) that is 27.5 Å high.", "dft": "Plane-wave PAW DFT, with a cutoff of 510 eV (around which the plane waves fade out), a 2×2 mesh of k-points shifted from Γ by 0.5 and 0.5 of a step, Gaussian smearing of 0.01 eV and a dipole correction. Each gas is one molecule in a box, at the same cutoff. Structures were converged on r²SCAN+rVV10's own forces, to 0.03 eV/Å unless a doubt says otherwise, by our optimiser, in which a learned potential only chooses the next point. Each energy is then a single point with a search for lower electronic states, magnetic ones included. The values in HSE06-D3(BJ), rev-vdW-DF2 and RPBE are such single points on r²SCAN+rVV10's structures, and not those methods' own minima or saddles. RPBE has no dispersion term, so can put a state that dispersion binds, as it does a large adsorbed molecule, far too high.", "search": "Paths were searched with the potential PET-MAD (PET-MAD-S 1.6, learned from r²SCAN without spin), with D3(BJ) added. From 2 choices of reacting atoms it relaxed 80 poses with the bonds half made, tried to climb from 4 of them to saddles, and drove the bonds from 26 other starts, and found 0 paths. The lowest paths, if any, were then tried in DFT. Each saddle has a negative curvature in DFT, and was followed down on both sides. A lower path, or another reaction altogether, may exist. Beside those counts, a second search from 24 new starts, with another learned potential, offered DFT two further paths. Paths that begin after some other reaction were refused. The lowest product was also sought by a second search, from new starts. Products with no other broken bond were also sought from every side of the bond. DFT's best path from those searches strayed from the named mechanism, with its top at -1.36 eV from the reactants apart in r²SCAN+rVV10. In a further try DFT led the etchant to the bond along 5 open lines, which PET-MAD had helped to choose. On a line, one of the etchant's atoms was held near points 0.2 Å apart while the rest relaxed roughly, and was then let go. Saddles were sought freely from the humps of any line that ended as asked. Of 5 starts, 3 gave the step's new bonds with no other change, and 2 took the etchant to another atom or bond. The path that is given came from that try.", "zero_point_terms": "They are harmonic, from the vibrations of 11 atoms at and around the reacting bonds, with all the others held.", "warnings": "The optimiser's points go through the program's interface for dynamics, which can warn of a trajectory's energy whenever the search jumps to an unrelated structure. A real change of electronic state at a given structure shows against its single point, and is then listed as a doubt."}, "known_errors": ["For five abstractions of H from silanes and germane by H or Br atoms in the gas, whose measured activation energies are 0.03 to 0.22 eV, r²SCAN+rVV10 and HSE06-D3(BJ) gave no barrier, and CCSD(T) on r²SCAN+rVV10's paths was 67% too low, so all missed our mark. The highest step of one atom's removal didn't predict the measured activation energies of eight whole etches of Si and SiO₂, and missed our mark. Three of those, all by halogens or their atoms, had a stage for which no path to a stable product was found, and the other five were off by 0.8 eV on average (about 80%).", "In a random 44 steps with a whole barrier, a harder search from another seed moved that by a mean 0.04 eV (3%), and lowered no highest saddle by over 0.05 eV, but in two it found only a barrier 0.3 or 0.5 eV (5 or 48%) higher. Of eight with a partial or stray path, it lowered one by 1.05 eV (75% of those barriers' mean). Of 11 with no barrier, it gave a saddle in one. ", "Energies are electronic ones, extrapolated to no smearing, with no zero-point, thermal or entropy terms and no spin–orbit coupling. They hold for this slab and coverage, and the slab's size wasn't varied for this case.", "A surface that earlier steps prepared may not be in its lowest form. ", "A radical's barrier depends on the side from which it comes, and even a harder search can miss the best side. "], "doubts": ["Semilocal DFT spreads an unpaired electron too widely, which usually lowers a radical's barriers, and can remove them.", "Spin–orbit coupling is left out. It lowers a free halogen atom more than a bound one, so energies from the gas are too low, slightly for Cl and most for I.", "Some of these results are doubtful; see the notes after them."], "reacting_bonds": {"mechanism_searched": "The radical binds to the reacting Ge atom, and the bond parts. An attack on the bond's other atom is another step.", "site_and_mechanism": "directly", "bonds_to_form": ["Ge46–Cl75"], "bonds_to_break": ["Ge46–Ge39"]}, "outcome": "One saddle was found on the path. The etchant is already bound at the path's start. DFT had led it there from the gas along one line, which rose by no more than 0.06 eV. A free etchant may well be drawn to another atom first.", "values": [{"quantity": "barrier", "definition": "The energy of the saddle less that of the path's start.", "eV": {"r²SCAN+rVV10": 0.02, "HSE06-D3(BJ)": -0.04, "rev-vdW-DF2": -0.01, "RPBE": -0.08}, "agreement": "The slab's 3 methods with dispersion lie on both sides of zero, and span 0.06 eV.", "zero_point_term_to_add_eV": {"r²SCAN+rVV10": -0.01}}, {"quantity": "saddle's energy from the gas", "definition": "The energy of the saddle less that of the reactants apart. It's negative where the saddle lies below the gas's level.", "eV": {"r²SCAN+rVV10": -1.67, "HSE06-D3(BJ)": -1.43, "rev-vdW-DF2": -1.95, "RPBE": -1.48}, "agreement": "The slab's 3 methods with dispersion agree on the sign, and span 0.52 eV, or 31% of r²SCAN+rVV10's value. RPBE, without dispersion, has the same sign as r²SCAN+rVV10.", "zero_point_term_to_add_eV": {"r²SCAN+rVV10": 0.01}}, {"quantity": "reverse barrier, for a part of the step", "definition": "The energy of the saddle less that of the path's end.", "eV": {"r²SCAN+rVV10": 0.06, "HSE06-D3(BJ)": 0.11, "rev-vdW-DF2": 0.08, "RPBE": 0.2}, "agreement": "The slab's 3 methods with dispersion span 0.05 eV.", "zero_point_term_to_add_eV": {"r²SCAN+rVV10": 0.0}}, {"quantity": "largest rise", "definition": "Each method's own largest rise from one state to a later one, between the reactants and the products, among the states that it calculated. In r²SCAN+rVV10 it's from the path's start to the saddle.", "eV": {"r²SCAN+rVV10": 0.02, "HSE06-D3(BJ)": 0.0, "rev-vdW-DF2": 0.0, "RPBE": 0.0}, "agreement": "The slab's 3 methods with dispersion span 0.02 eV.", "zero_point_term_to_add_eV": {"r²SCAN+rVV10": -0.01}}, {"quantity": "reaction energy", "definition": "The energy of the path's end less that of the reactants apart. It's negative where the step releases energy. The product is the minimum in which this path ends, and may not be the lowest.", "eV": {"r²SCAN+rVV10": -1.73, "HSE06-D3(BJ)": -1.54, "rev-vdW-DF2": -2.02, "RPBE": -1.68}, "agreement": "The slab's 3 methods with dispersion agree on the sign, and span 0.48 eV, or 28% of r²SCAN+rVV10's value. RPBE, without dispersion, has the same sign as r²SCAN+rVV10.", "zero_point_term_to_add_eV": {"r²SCAN+rVV10": 0.01}}], "notes": ["A separate search over sites and conformers found no product of this equation alone that lies more than 0.05 eV below this path's."], "states": {"about": "All of these are r²SCAN+rVV10's, unless a key names another method. An atom's number is its place in the cell, and a bonded neighbour is any atom within about 1.3 times the sum of the covalent radii, which at a saddle can be a mere contact. Energies count from the surface before the step, with any arriving gas far away. An imaginary wavenumber is from DFT's curvature along a direction that the optimiser's model gave, so its size is a lower limit. Stiff vibrations are the harmonic ones above 1300 cm⁻¹, of the atoms around the reacting bonds alone. Bader's charges are left out where their basins were doubtful, and on a slab with covalent bonds between like atoms, where their signs can mislead. Löwdin's are on another scale, and are too positive by the electrons that their orbitals miss, as their mean shows. Atoms' moments are Hirshfeld's. A slab's gap and edges are those of the whole thin slab at its k-points, surface states and underside included, so they aren't the material's own. Those points omit Γ, so they can overstate even the slab's gap, and serve only to compare states. The dipole is the whole cell's, and is positive where its positive end is on top.", "in_order": [{"state": "the surface before the step", "is": "a minimum", "lengths_Å": {"Ge46–Ge39": 2.49}, "stiff_vibrations_per_cm": [2055, 2091], "bonded_neighbours_Å": {"Ge39": "Ge48 2.43, Ge54 2.44, Ge46 2.49, Ge30 2.49", "Ge46": "Cl73 2.20, Cl72 2.22, Ge39 2.49, Ge37 2.49"}, "loewdin_charges_e": {"Ge39": 0.0, "Ge46": 0.53, "mean of all atoms": 0.03}, "gap_eV": {"r²SCAN+rVV10": 1.52, "HSE06-D3(BJ)": 1.88}, "band_edges_from_the_vacuum_eV": {"r²SCAN+rVV10": {"highest_filled": -5.21, "lowest_empty": -3.69}, "HSE06-D3(BJ)": {"highest_filled": -5.39, "lowest_empty": -3.52}}, "dipole_e_Å": -0.33}, {"state": "the arriving gas", "is": "an atom of Cl", "bonded_neighbours_Å": {"Cl75": "none"}, "loewdin_charges_e": {"Cl75": 0.01, "mean of all atoms": 0.01}, "moments_muB": {"molecule": 1.0, "Cl75": 1.0}}, {"state": "the path's start", "is": "a minimum", "energy_eV": -1.69, "lengths_Å": {"Ge46–Cl75": 2.27, "Ge46–Ge39": 2.71}, "stiff_vibrations_per_cm": [2089, 2094], "bonded_neighbours_Å": {"Ge39": "Ge48 2.44, Ge54 2.45, Ge30 2.49, Ge46 2.71", "Ge46": "Cl72 2.21, Cl75 2.27, Cl73 2.27, Ge37 2.61, Ge39 2.71", "Cl75": "Ge46 2.27"}, "loewdin_charges_e": {"Ge39": -0.02, "Ge46": 0.63, "Cl75": -0.29, "mean of all atoms": 0.03}, "gap_eV": {"r²SCAN+rVV10": 0.0, "HSE06-D3(BJ)": 0.0}, "dipole_e_Å": -0.74}, {"state": "the saddle", "is": "a saddle", "energy_eV": -1.67, "lengths_Å": {"Ge46–Cl75": 2.23, "Ge46–Ge39": 3.01}, "angles_deg": {"Ge39–Ge46–Cl75": 78}, "imaginary_wavenumber_per_cm": 38, "stiff_vibrations_per_cm": [2075, 2088], "bonded_neighbours_Å": {"Ge39": "Ge48 2.44, Ge54 2.46, Ge30 2.47, Ge46 3.01", "Ge46": "Cl72 2.19, Cl75 2.23, Cl73 2.23, Ge37 2.61, Ge39 3.01", "Cl75": "Ge46 2.23"}, "loewdin_charges_e": {"Ge39": -0.05, "Ge46": 0.65, "Cl75": -0.25, "mean of all atoms": 0.03}, "gap_eV": {"r²SCAN+rVV10": 0.0, "HSE06-D3(BJ)": 0.0}, "dipole_e_Å": -0.63}, {"state": "the path's end", "is": "a minimum", "energy_eV": -1.73, "lengths_Å": {"Ge46–Cl75": 2.2, "Ge46–Ge39": 3.56}, "stiff_vibrations_per_cm": [2061, 2078], "bonded_neighbours_Å": {"Ge39": "Ge48 2.43, Ge30 2.44, Ge54 2.46", "Ge46": "Cl72 2.18, Cl73 2.19, Cl75 2.20, Ge37 2.62", "Cl75": "Ge46 2.20"}, "loewdin_charges_e": {"Ge39": -0.05, "Ge46": 0.69, "Cl75": -0.23, "mean of all atoms": 0.03}, "gap_eV": {"r²SCAN+rVV10": 0.0, "HSE06-D3(BJ)": 0.0}, "dipole_e_Å": -0.52}]}, "structures": {"about": "Positions in Å of the reacting groups and the atoms that hold them, with the vacuum along +z. The minima and saddles are r²SCAN+rVV10's. The slab is periodic in its plane, so two bonded atoms may be printed a cell apart.", "the path's start": "Ge30 3.98 4.65 11.74; Ge37 2.00 8.03 14.25; Ge39 3.95 4.67 14.23; Ge46 3.57 6.77 15.90; Ge48 5.95 3.41 14.86; Ge54 1.96 3.39 14.85; Cl72 2.11 5.88 17.30; Cl73 3.89 8.73 16.98; Cl75 5.43 5.98 16.93", "the saddle": "Ge30 3.98 4.63 11.72; Ge37 1.94 8.09 14.27; Ge39 3.94 4.73 14.18; Ge46 3.43 6.99 16.11; Ge48 5.91 3.46 14.83; Ge54 1.97 3.43 14.85; Cl72 2.04 5.93 17.42; Cl73 3.72 8.88 17.25; Cl75 5.32 6.13 16.91", "the path's end": "Ge30 3.99 4.61 11.67; Ge37 1.91 8.12 14.33; Ge39 3.94 4.77 14.10; Ge46 3.24 7.35 16.45; Ge48 5.90 3.51 14.82; Ge54 1.98 3.47 14.84; Cl72 1.94 6.04 17.61; Cl73 3.45 9.10 17.74; Cl75 5.17 6.41 16.91"}, "notes_on_the_results": {"doubts": ["One of the potential's lowest adsorbed complexes reacted as DFT relaxed it, by this step or another, so there may be a way with no barrier.", "In the path's start, the saddle and the path's end the total moment doesn't fit the number of electrons, since levels are partly filled over the k-points. That is no true spin state of one reacting site."]}, "run_times": ["r²SCAN+rVV10 relaxation, with the learned potential PET-MAD choosing the steps, 17 runs (72 to 75 atoms): 47 to 1,938 s each on 16 vCPUs (AMD EPYC, Intel Xeon, Intel Xeon Platinum 8259CL).", "r²SCAN+rVV10 single point, with a search for lower electronic states, 25 runs (72 to 75 atoms): 145 to 514 s each on 16 vCPUs (AMD EPYC, AMD EPYC 9755, Intel Xeon, Intel Xeon 6975P-C).", "search for the lowest product with the learned potential PET-MAD and D3(BJ), 2 runs (74 to 75 atoms): 144 to 346 s each on 16 vCPUs (AMD EPYC).", "r²SCAN+rVV10 relaxation of a molecule in the DFT code, with the learned potential PET-MAD choosing the steps, 2 runs (1 to 2 atoms): 11 to 75 s each on 8 vCPUs (AMD EPYC).", "r²SCAN+rVV10 single point of a molecule in the DFT code, with a search for lower electronic states, 2 runs (1 to 2 atoms): 14 to 127 s each on 8 vCPUs (AMD EPYC).", "relaxations with the learned potential PET-MAD and D3(BJ) (74 atoms): 100 s on 8 vCPUs (AMD EPYC).", "search for the step's paths with the learned potential PET-MAD and D3(BJ) (75 atoms): 2,427 s on 16 vCPUs (Intel Xeon).", "starts for a second search with the learned potential PET-MAD and D3(BJ) (75 atoms): 171 s on 8 vCPUs (AMD EPYC).", "searches for saddles and their ends with a learned potential, and not DFT (75 atoms): 144 s on one shared H100.", "single points on a second search's paths with the learned potential PET-MAD and D3(BJ) (75 atoms): 50 s on 4 vCPUs (AMD EPYC).", "r²SCAN+rVV10 search for saddles and their ends in the DFT code, with the learned potential PET-MAD choosing the steps, 2 runs (75 atoms): 787 to 3,079 s each on 16 vCPUs (AMD EPYC, Intel Xeon).", "first guesses at the step's saddles with the learned potential PET-MAD and D3(BJ) (75 atoms): 147 s on 16 vCPUs (AMD EPYC).", "relaxations with a learned potential, and not DFT (75 atoms): 19 s on one shared H100.", "checks of the proposed structures with the learned potential PET-MAD and D3(BJ) (75 atoms): 25 s on 8 vCPUs (AMD EPYC).", "rev-vdW-DF2 single point of a molecule in the DFT code, with a search for lower electronic states (1 atoms): 102 s on 8 vCPUs (AMD EPYC).", "RPBE single point of a molecule in the DFT code, with a search for lower electronic states (1 atoms): 35 s on 8 vCPUs (AMD EPYC).", "HSE06-D3(BJ) single point of a molecule in the DFT code, with a search for lower electronic states (1 atoms): 33 s on 8 vCPUs (AMD EPYC).", "rev-vdW-DF2 single point, with a search for lower electronic states, 2 runs (74 atoms): 134 to 246 s each on 16 vCPUs (Intel Xeon).", "RPBE single point, with a search for lower electronic states, 2 runs (74 atoms): 58 to 88 s each on 16 vCPUs (AMD EPYC).", "HSE06-D3(BJ) single point, with a search for lower electronic states, 2 runs (74 atoms): 21 s each on one H100.", "rev-vdW-DF2 single points on 5 structures in the DFT code, with a search for lower electronic states (75 atoms): 849 s on 16 vCPUs (Intel Xeon).", "RPBE single points on 5 structures in the DFT code, with a search for lower electronic states (75 atoms): 838 s on 16 vCPUs (Intel Xeon).", "HSE06-D3(BJ) single points on 5 structures in the DFT code, with a search for lower electronic states (75 atoms): 101 s on one H100.", "r²SCAN+rVV10 force constants by finite differences in the DFT code, 10 runs (74 to 75 atoms): 1,063 to 3,669 s each on 16 vCPUs (AMD EPYC, Intel Xeon).", "r²SCAN+rVV10 force constants by finite differences in the DFT code (1 atoms): 80 s on 8 vCPUs (AMD EPYC).", "search for open lines to the bond with the learned potential PET-MAD and D3(BJ) (75 atoms): 627 s on 16 vCPUs (AMD EPYC).", "r²SCAN+rVV10 search for a direct attack in the DFT code, with the learned potential PET-MAD choosing the steps, 5 runs (75 atoms): 2,390 to 6,735 s each on 16 vCPUs (AMD EPYC, Intel Xeon).", "search for an intact product with the learned potential PET-MAD and D3(BJ) (75 atoms): 310 s on 16 vCPUs (AMD EPYC).", "rev-vdW-DF2 single points on 3 structures in the DFT code, with a search for lower electronic states (75 atoms): 505 s on 16 vCPUs (AMD EPYC 9755).", "RPBE single points on 3 structures in the DFT code, with a search for lower electronic states (75 atoms): 262 s on 16 vCPUs (AMD EPYC).", "HSE06-D3(BJ) single points on 3 structures in the DFT code, with a search for lower electronic states (75 atoms): 68 s on one H100."]}